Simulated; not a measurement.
{"step": "B2* → 2 B*", "face": "IrSi(011)", "about": "Part of a survey of atoms and small clusters of C, B, Si and P, some with N or O, which a precursor or co-reactant might leave in the thermal atomic layer deposition of IrSi on itself. The slab was cut from the crystal at rev-vdW-DF2's lattice (a = 5.556, b = 3.295, c = 6.265 Å), and is 7.4 Å thick, with its lowest 50% of atoms held and Si outermost. In rev-vdW-DF2 it had the lowest surface energy, by only 1 to 3%, of 38 endings of 9 low-index faces that aren't polar, each in its smallest cell, at chemical potentials midway between those of the film's equilibria with its two neighbouring solids. In rev-vdW-DF2's tests of this slab with Cl, CO and an adatom, a finer k-mesh than the energies' moved an energy of adsorption by up to 0.03 eV (1.6%), and more held layers by 0.07 eV (4.1%), where the percentages are of those energies' mean size.", "method": "Plane-wave PAW DFT in our DFT code. rev-vdW-DF2 made the structures and vibrations, from starts that learned potentials proposed, and r²SCAN+rVV10, optB88-vdW and RPBE are single points on those structures. optB88-vdW is close kin to rev-vdW-DF2, so their agreement shows little, and RPBE has no dispersion, so it binds large fragments too weakly. A star marks what is adsorbed. Each fragment is alone in its cell on a clean face, where a film that grows is crowded and rough. Energies are electronic, with no zero-point energy unless they say so. The slab is Ir48Si48, with its lowest 48 atoms held, in a cell of 1.57 nm² by 22.5 Å, with a dipole correction. Its k-mesh is 2×2 shifted for structures and 2×2 shifted for energies, which are extrapolated from a Gaussian smearing of 0.2 eV. Each energy had a search for lower electronic states. rev-vdW-DF2's also tested for a magnet, and the other methods have spin only where it found one. Wavenumbers are with the slab held still, so by the reduced mass the stretch of a bond to one of its atoms is too low, by up to about half where that atom is much the lighter. Reactants and products are each at their lowest found, and apart, from runs that aren't among those timed here. Atoms count as bonded within 1.22 times the sum of their covalent radii plus 0.1 Å, and hollows of different stacking aren't told apart.", "search": "The learned potential PET-MAD began 18 scans and 40 guesses with the bonds half made, and refined the lowest, which it also tried at 24 other places. Another learned potential climbed from 32 copies of the lowest tops. DFT tried 4 of the lowest paths, and a lower one may exist. Moves between sites and conformers are taken to be faster than the step. One calculator jumped between all these structures, which is the likely cause of any warning on its trajectory's energy.", "known_errors": ["Against 15 barriers of small molecules on Ru, Rh, Ir and NiAl, derived from measurements (three are those of functionals that match molecular beams, one of them RPBE), the mean absolute error was 0.41 eV (46% of the mean size) in rev-vdW-DF2, 0.50 (55%) in r²SCAN+rVV10, 0.35 (39%) in optB88-vdW and 0.16 (18%) in RPBE. On average rev-vdW-DF2 put the 7 from the gas 0.56 eV (77%) too low, the 5 splittings on the surface 0.29 eV (31%) too low and the 3 recombinations 0.28 eV (22%) too high. In rev-vdW-DF2, 29 differences between them of over 0.2 eV (0.87 on average) were 58% off, and 86% had the right sign. So rev-vdW-DF2 missed our pass mark (0.2 eV and 25%, with differences under 50% off and 85% right in sign). RPBE met it. Trends between faces are barely tested. No measured case had a halogen, a precursor or a large ligand, or was on Mo or a silicide.", "No measured case had B, Si, P, a bare cluster or a C–C scission, and the error in an energy of formation grows with each atom.", "A random 162 steps were searched again on PET-MAD alone, about three times as hard and from another seed. In rev-vdW-DF2 its top was over 0.1 eV lower (about 14% of a typical barrier) in 24, and that much higher in 11. Only 10 of the lower ones were converged saddles that lead to the products, and those were at most 0.5 eV lower.", "As a test of the program alone, VASP made r²SCAN+rVV10 single points on the same structures for 1099 steps of smaller fragments without spin. Its barriers differed from our DFT code's by a mean 0.004 eV (0.6% of their mean size), and by at most 0.03."], "outcome": "The top is a saddle that was converged on DFT's forces, with a negative curvature along its mode. DFT relaxations from its two sides gave the structures before and after it. Those could stop at 0.05 eV/Å, so either may be a shelf and no true minimum.", "top_above_the_reactants_eV": {"rev-vdW-DF2": 1.36, "r²SCAN+rVV10": 1.59, "optB88-vdW": 1.25, "RPBE": 1.38, "range": "0.34 eV, 24% of their mean size (0.34 eV without RPBE)"}, "reaction_energy_eV": {"rev-vdW-DF2": 0.93, "r²SCAN+rVV10": 1.21, "optB88-vdW": 0.84, "RPBE": 0.82, "range": "0.39 eV, 41% of their mean size (0.37 eV without RPBE)", "signs": "agree"}, "rates": {"about": "By transition-state theory, at kT/h over the highest in free energy of the top and the two sides, with no tunnelling, diffusion or count of equivalent paths. Where two fragments meet, a constant is per site, and is to be multiplied by both coverages. The adsorbate's atoms vibrate harmonically on a rigid slab, with imaginary modes and those under 50 cm⁻¹ raised to that, which understates the entropy of what is loosely bound.", "°C": [200, 300, 400], "forward": {"rev-vdW-DF2_zero_point_change_to_the_top_eV": -0.03, "rev-vdW-DF2_prefactor_over_the_top_at_300_°C_per_s": "6.5e+12", "log10_rate_constant_per_s": {"rev-vdW-DF2": [-1.4, 1.1, 2.9], "r²SCAN+rVV10": [-3.8, -0.9, 1.2], "optB88-vdW": [-0.3, 2.0, 3.7], "RPBE": [-1.7, 0.9, 2.7], "range": [3.5, 2.9, 2.5], "range_without_RPBE": [3.5, 2.9, 2.5]}}, "backward": {"rev-vdW-DF2_zero_point_change_to_the_top_eV": -0.01, "rev-vdW-DF2_prefactor_over_the_top_at_300_°C_per_s": "6.1e+12", "log10_rate_constant_per_s": {"rev-vdW-DF2": [8.3, 9.1, 9.7], "r²SCAN+rVV10": [8.8, 9.5, 10.0], "optB88-vdW": [8.5, 9.3, 9.8], "RPBE": [6.8, 7.9, 8.6], "range": [2.0, 1.6, 1.4], "range_without_RPBE": [0.5, 0.4, 0.3]}}}, "in_rev-vdW-DF2": {"apart": {"B2*": "B to 2 Ir and 2 Si (×2)", "B*": "B to 3 Ir and 1 Si"}, "along_the_path": {"before": {"eV_against_the_top_on_the_structures_mesh": -1.34, "parting_B1–B2_Å": 1.68, "bonded": "B to 2 Ir and 2 Si (×2)"}, "top": {"eV_against_the_top_on_the_structures_mesh": 0.0, "parting_B1–B2_Å": 3.03, "bonded": "B to 2 Ir; B to 3 Ir and 1 Si"}, "after": {"eV_against_the_top_on_the_structures_mesh": -0.25, "parting_B1–B2_Å": 3.43, "bonded": "B to 2 Ir and 2 Si; B to 3 Ir and 1 Si"}}, "at_the_top": {"bonds_to_the_slab_Å": {"B1–Ir(s)": [1.98, 2.0], "B2–Ir(s)": [1.99, 2.12, 2.13], "B2–Si(s)": [2.24]}, "bader_charge_e": 0.55, "bader_charges_e": {"B1": 0.32, "B2": 0.23}, "work_function_eV": {"clean": 4.95, "with_it": 4.92}, "d_band_centre_of_the_bonded_atoms_when_clean_eV": -2.11, "largest_move_of_a_slab_atom_Å": 0.49, "wavenumbers_cm-1": "155i 388 497 538 583 630", "structure_Å": "B1 0.00 0.00 0.87; B2 -1.43 -2.62 0.35; Ir(s) -1.33 0.61 -0.46; Ir(s) 0.38 -1.64 -0.20; Si(s) -1.61 -1.62 -1.64; Ir(s) -1.04 -4.17 -0.84; Ir(s) -3.40 -2.84 -0.38"}}, "run_times": ["a search for a fragment's poses with the learned potential PET-MAD (98 atoms): 253 s on 16 vCPUs (Intel Xeon).", "a search for a step's saddles with the learned potential PET-MAD (98 atoms): 569 s on 16 vCPUs (AMD EPYC).", "rev-vdW-DF2 search for a saddle and its ends in our DFT code, with the learned potential PET-MAD choosing the steps, 2 runs (98 atoms): 591 to 738 s each on 16 vCPUs (AMD EPYC, Intel Xeon).", "rev-vdW-DF2 relaxation of a slab in our DFT code (96 atoms): 55 s on 16 vCPUs (AMD EPYC).", "rev-vdW-DF2 single point on a slab in our DFT code, with a search for lower electronic states, 3 runs (96 to 98 atoms): 24 to 283 s each on 16 vCPUs (AMD EPYC).", "r²SCAN+rVV10 single point on a slab in our DFT code, with a search for lower electronic states, 2 runs (96 to 98 atoms): 126 to 264 s each on 16 vCPUs (AMD EPYC, Intel Xeon).", "optB88-vdW single point on a slab in our DFT code, with a search for lower electronic states, 2 runs (96 to 98 atoms): 24 to 73 s each on 16 vCPUs (AMD EPYC, Intel Xeon).", "RPBE single point on a slab in our DFT code, with a search for lower electronic states, 2 runs (96 to 98 atoms): 22 to 94 s each on 16 vCPUs (AMD EPYC, Intel Xeon).", "searches for saddles and their ends with a learned potential, and not DFT (98 atoms): 18 s on one shared H100.", "rev-vdW-DF2 force constants of an adsorbate by finite differences in our DFT code (98 atoms): 442 s on 16 vCPUs (Intel Xeon)."]}